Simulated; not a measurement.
{"formula": "Lu5Si3", "space_group": "P6_3/mcm", "property": "relaxed structure and ground state", "method": {"name": "PBE0", "program": "dft", "in_general": "The crystal is relaxed with density functional theory in a plane-wave PAW code, using PBE0, a hybrid functional with a quarter of exact exchange, with spin. DFT starts from a learned potential's guess (PET-MAD or PET-OMat) where that lies near the starting structure, and from the starting structure too where the guess goes far. A few collinear magnetic orders are tried wherever a moment survives, and the relaxation keeps the starting symmetry unless such an order lowers it. All this is at 0 K, for perfectly ordered crystals, without zero-point energy, spin–orbit coupling, a Hubbard U or long-range dispersion forces. Here r²SCAN relaxes each crystal first and searches its magnetic orders. PBE0 then relaxes it again on a coarser k-mesh, and its energy is corrected to the usual mesh by the change that r²SCAN shows between the two. In HSE06, where we tested it, that leaves an error of about 2 meV per atom in an insulator, and up to 20 in a metal. Where both functionals give a crystal no moments and a gap of over 0.15 eV, and r²SCAN shows that the coarser mesh displaces its structure, that is corrected in the same way."}, "notes": ["PBE0 began from r²SCAN's result, and ran on a coarser k-mesh. Its energy is corrected to the usual mesh by the change that r²SCAN shows between the two, which in a metal leaves it uncertain by 5 to 20 meV per atom."], "values": {"volume_Å3_per_atom": 22.59, "density_g_per_cm3": 8.81, "formation_energy_eV_per_atom": -0.76, "band_gap_eV": 0.0, "magnetic_order": "none"}, "structure": {"cell": {"a": 8.226, "c": 6.168}, "sites": [["Lu", "4d", "1/3", "2/3", 0], ["Lu", "6g", 0.2419, 0, 0.25], ["Si", "6g", 0.6061, 0, 0.25]], "relaxed_in": "PBE0", "starting_structure": "a measured one from the Crystallography Open Database", "before_relaxation": {"space_group": "P6_3/mcm", "cell": {"a": 8.2, "c": 6.142}, "sites": [["Lu", "4d", "1/3", "2/3", 0], ["Lu", "6g", 0.2412, 0, 0.25], ["Si", "6g", 0.6045, 0, 0.25]]}}, "measured": ["Measured at an unlisted temperature: a = 8.200 Å and c = 6.142 Å (Zeitschrift für Naturforschung B 59, 969, 2004; COD 7222809). The relaxed volume is 1.1% larger. In the measured cell, the relaxed fractional coordinates put every atom within 0.02 Å of its measured place."], "notes_on_the_results": {"notes": ["Relaxed Lu₅Si₃: space group P6_3/mcm, 16 atoms in the primitive cell, 22.59 Å³ per atom, 8.81 g/cm³", "Neighbours: Lu1 has 6 Si at 2.96 Å and 8 Lu (2 at 3.08 and 6 at 3.54 Å). Lu2 has 5 Si (2 at 2.83, 1 at 3.00 and 2 at 3.33 Å) and 10 Lu (2 at 3.45, 4 at 3.54 and 4 at 3.67 Å). Si has 9 Lu at 2.83 to 3.33 Å. The shortest Si–Si distance is 3.54 Å.", "Formation energy: −0.760 eV per atom, from hcp Lu (space group P6_3/mmc, ferromagnetic in the lowest state that our search found in PBE0, unlike the real metal) and Si (space group Fd-3m).", "Magnetism: no moments. No lower state with moments came from a search in r²SCAN.", "r²SCAN had relaxed the crystal to 22.24 Å³ per atom.", "Band gap (PBE0): none, so it is a metal."]}, "run_times": {"this_calculation": ["The learned potential PET-MAD, first guess at the structure, which DFT may not use (16 atoms): 11 s on 4 vCPUs (AMD EPYC).", "r²SCAN single point, 10 runs (16 atoms): from 13 s (36 k-points) to 56 s (150 k-points, spin-polarised, light settings) on 4 vCPUs (Intel Xeon), summing to 6.2 min.", "r²SCAN single point, 4 runs (spin-polarised, light settings): from 19 s (16 atoms, 150 k-points) to 65 s (32 atoms, 108 k-points) on 16 vCPUs, summing to 2.4 min.", "r²SCAN relaxation (16 atoms, 150 k-points, 5 steps): 10 s on 16 vCPUs (AMD EPYC).", "PBE0 relaxation (16 atoms, 36 k-points, 5 steps): 6.5 min on 16 vCPUs (AMD EPYC).", "Together these used 2.8 vCPU-hours."]}}